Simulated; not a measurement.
{"title": "C₂H₅* + H* → C₂H₆(g), at two bonded surface atoms (Ga–C₂H₅ and N–H) on GaN(11-20)", "sort": "recombinative desorption", "process": "epitaxy on GaN from the vapour, or its doping, pretreatment or contamination", "equation": "C₂H₅* + H* → C₂H₆(g)", "surface": "GaN(11-20): the unreconstructed a-plane. It is clean but for the reacting site. The site is two bonded surface atoms (Ga and N), of which the first bears C₂H₅ and the second H. In the equation, * marks a group on the surface.", "series": [{"series": "recombinative desorption, as the reaction changes (crystal: GaN; face: (11-20); cover of the other sites: none; site: two bonded surface atoms)", "what_changes": "the reaction", "here": "C₂H₅* + H* → C₂H₆(g), at two bonded surface atoms (Ga–C₂H₅ and N–H)"}, {"series": "recombinative desorption, as the face changes (reaction: C₂H₅* + H* → C₂H₆(g); crystal: GaN; cover of the other sites: none; at two bonded surface atoms (Ga–C₂H₅ and N–H))", "what_changes": "the face", "here": "(11-20)"}, {"series": "recombinative desorption, as the crystal changes (reaction: C₂H₅* + H* → C₂H₆(g); face: (11-20); cover of the other sites: none; site: two bonded surface atoms)", "what_changes": "the crystal", "here": "GaN, at two bonded surface atoms (Ga–C₂H₅ and N–H)"}], "method": {"slab": "The slab has 5 atomic layers, and was built at the bulk's r²SCAN+rVV10 lattice constants. Its lowest layer is held, as is the underside's ending of H. The top's reconstruction and cover were chosen, and weren't tested against others. For this record DFT relaxed all but the 32 held atoms of the slab's 104 (Ga₄₀C₂H₂₂N₄₀), in a periodic cell of 11.01 by 10.35 Å at 90° (1.14 nm²) that is 25 Å high.", "dft": "Plane-wave PAW DFT in our DFT code, with a cutoff of 510 eV (around which the plane waves fade out), a 2×2 mesh of k-points shifted from Γ by 0.5 and 0.5 of a step, Gaussian smearing of 0.02 eV and a dipole correction. Each gas is one molecule in a box, at the same cutoff. Structures were converged on r²SCAN+rVV10's own forces, to 0.03 eV/Å unless a doubt says otherwise, by our optimiser, in which a learned potential only chooses the next point. Each energy is then a single point with a search for lower electronic states, magnetic ones included. The values in HSE06-D3(BJ), rev-vdW-DF2, RPBE and ωB97M-V are such single points on r²SCAN+rVV10's structures, and not those methods' own minima or saddles. RPBE has no dispersion term, so can put a state that dispersion binds, as it does a large adsorbed molecule, far too high.", "search": "Paths were searched with the potential PET-MAD (PET-MAD-S 1.6, learned from r²SCAN without spin), with D3(BJ) added. From 1 choice of reacting atoms it relaxed 112 poses with the bonds half made, tried to climb from 16 of them to saddles, and drove the bonds from 10 other starts, and found 26 paths, repeats included. 4 of the lowest paths were then tried in DFT. The record gives one that runs downhill from the gas if there is one, and otherwise the lowest, preferring those without side reactions. Each saddle has a negative curvature in DFT, and was followed down on both sides. A lower path, or another reaction altogether, may exist.", "zero_point_terms": "They are harmonic, from the vibrations of 14 atoms at and around the reacting bonds, with all the others held. Each is for r²SCAN+rVV10's own states, and needn't suit a method whose value is between others.", "warnings": "The optimiser's points go through the program's interface for dynamics, which can warn of a trajectory's energy whenever the search jumps to an unrelated structure. A real change of electronic state at a given structure shows against its single point, and is then listed as a doubt."}, "known_errors": ["This sort of step missed our check against measurements. Against 6 measured barriers to the desorption of H₂ from Si, Ge and diamond, and of HCl and HBr from Ge, with zero-point terms added and the lowest of our mechanisms for each, r²SCAN+rVV10 was off by 0.33 eV on average (15% of their mean size), and too high in 4. On the same structures the error was 0.34 eV (15%) in HSE06-D3(BJ), 0.43 eV (19%) in rev-vdW-DF2, 0.49 eV (21%) in RPBE. Of 8 differences over 0.3 eV between those cases, r²SCAN+rVV10 had the right sign in 8, and was off by 0.63 eV (39%) on average. Most of the references rest on desorption peaks with an assumed prefactor, and are uncertain by about 15%. The largest misses, on diamond, are each for one mechanism. ", "In 94 random steps of this kind, a second search with two to four times the tries found a path more than 0.1 eV lower, or one with no barrier, in 6, where barriers averaged 1.0 eV. Six slower ones hadn't ended, and neither search can find a mechanism that wasn't among its routes.", "On our structures, mostly of non-metals, VASP's single points repeated 133 of r²SCAN+rVV10's barriers to 0.008 eV on average (1% of their mean size), and 159 reaction energies to 0.012 eV (1%). A finer k-mesh moved such values by under 0.01 eV on average (under 1%), and by 0.17 eV at most.", "Energies are electronic ones, extrapolated to no smearing, with no zero-point, thermal or entropy terms and no spin–orbit coupling. They hold for this slab and coverage, and the slab's size wasn't varied for this case."], "reacting_bonds": {"site_and_mechanism": "the two groups join and leave", "bonds_to_form": ["C98–H97"], "bonds_to_break": ["Ga10–C98", "N7–H97"]}, "outcome": "One saddle was found on the path.", "values": [{"quantity": "barrier", "definition": "The energy of the saddle less that of the surface before the step.", "eV": {"r²SCAN+rVV10": 2.06, "HSE06-D3(BJ)": 2.11, "rev-vdW-DF2": 2.02, "RPBE": 1.97, "ωB97M-V": 2.27}, "agreement": "The slab's 4 methods with dispersion span 0.25 eV, or 12% of r²SCAN+rVV10's value.", "zero_point_term_to_add_eV": {"r²SCAN+rVV10": -0.14}}, {"quantity": "reverse barrier", "definition": "The energy of the saddle less that of the path's end.", "eV": {"r²SCAN+rVV10": 1.5, "HSE06-D3(BJ)": 1.51, "rev-vdW-DF2": 1.49, "RPBE": 1.53, "ωB97M-V": 1.67}, "agreement": "The slab's 4 methods with dispersion span 0.18 eV, or 12% of r²SCAN+rVV10's value.", "zero_point_term_to_add_eV": {"r²SCAN+rVV10": -0.13}}, {"quantity": "reaction energy", "definition": "The energy of the products apart less that of the surface before the step. It's negative where the step releases energy. The surface after is the lowest of 2 relaxed forms.", "eV": {"r²SCAN+rVV10": 0.95, "HSE06-D3(BJ)": 1.02, "rev-vdW-DF2": 0.81, "RPBE": 0.21, "ωB97M-V": 1.02}, "agreement": "The slab's 4 methods with dispersion agree on the sign, and span 0.21 eV, or 22% of r²SCAN+rVV10's value. RPBE, without dispersion, has the same sign as r²SCAN+rVV10.", "zero_point_term_to_add_eV": {"r²SCAN+rVV10": -0.04}}, {"quantity": "reaction energy before anything leaves", "definition": "The energy of the path's end less that of the surface before the step.", "eV": {"r²SCAN+rVV10": 0.56, "HSE06-D3(BJ)": 0.6, "rev-vdW-DF2": 0.52, "RPBE": 0.44, "ωB97M-V": 0.61}, "agreement": "The slab's 4 methods with dispersion agree on the sign, and span 0.09 eV, or 16% of r²SCAN+rVV10's value. RPBE, without dispersion, has the same sign as r²SCAN+rVV10.", "zero_point_term_to_add_eV": {"r²SCAN+rVV10": -0.01}}, {"quantity": "desorption energy of what leaves", "definition": "The energy of the products apart less that of the path's end. It includes the surface's relaxation afterwards, and no barrier to it was searched for.", "eV": {"r²SCAN+rVV10": 0.39, "HSE06-D3(BJ)": 0.42, "rev-vdW-DF2": 0.29, "RPBE": -0.23, "ωB97M-V": 0.41}, "agreement": "The slab's 4 methods with dispersion agree on the sign, and span 0.13 eV, or 33% of r²SCAN+rVV10's value. RPBE, without dispersion, has the opposite sign to r²SCAN+rVV10.", "zero_point_term_to_add_eV": {"r²SCAN+rVV10": -0.03}}], "rate_constants": {"about": "log₁₀ of rates in s⁻¹ over one saddle at one site, by harmonic transition-state theory. Each takes its method's energies, and r²SCAN+rVV10's quantum vibrations of the atoms that the zero-point terms cover, with those under 50 cm⁻¹ raised to that. The spread is that of the methods with dispersion. It isn't the whole error, since tunnelling, other paths, anharmonic motion and the other atoms' entropy are left out. None is given where a barrier is too low for the theory, or from a molecule that the method binds by under 3kT. They haven't been checked against measurements, and aren't rates of growth or etching.", "tables": [{"of": "From the surface before the step over the saddle.", "rates": [{"celsius": 700, "log10_per_second": {"r²SCAN+rVV10": 3.2, "HSE06-D3(BJ)": 3.0, "rev-vdW-DF2": 3.5, "RPBE": 3.7, "ωB97M-V": 2.1}, "spread_in_decades": 1.4}, {"celsius": 900, "log10_per_second": {"r²SCAN+rVV10": 5.0, "HSE06-D3(BJ)": 4.7, "rev-vdW-DF2": 5.2, "RPBE": 5.4, "ωB97M-V": 4.1}, "spread_in_decades": 1.1}, {"celsius": 1100, "log10_per_second": {"r²SCAN+rVV10": 6.2, "HSE06-D3(BJ)": 6.0, "rev-vdW-DF2": 6.4, "RPBE": 6.5, "ωB97M-V": 5.4}, "spread_in_decades": 1.0}]}, {"of": "Backwards from the path's end over the saddle. The molecule can desorb instead, so this doesn't rank gases by how readily they react.", "rates": [{"celsius": 700, "log10_per_second": {"r²SCAN+rVV10": 5.1, "HSE06-D3(BJ)": 5.0, "rev-vdW-DF2": 5.1, "RPBE": null, "ωB97M-V": 4.3}, "spread_in_decades": 0.8}, {"celsius": 900, "log10_per_second": {"r²SCAN+rVV10": 6.4, "HSE06-D3(BJ)": 6.3, "rev-vdW-DF2": null, "RPBE": null, "ωB97M-V": 5.6}}, {"celsius": 1100, "log10_per_second": {"r²SCAN+rVV10": 7.2, "HSE06-D3(BJ)": 7.2, "rev-vdW-DF2": null, "RPBE": null, "ωB97M-V": 6.6}}]}]}, "states": {"about": "All of these are r²SCAN+rVV10's, unless a key names another method. An atom's number is its place in the cell, and a bonded neighbour is any atom within about 1.3 times the sum of the covalent radii, which at a saddle can be a mere contact. Energies count from the surface before the step, with any arriving gas far away. An imaginary wavenumber is from DFT's curvature along a direction that the optimiser's model gave, so its size is a lower limit. A slab's gap and edges are those of the whole thin slab at its k-points, surface states and underside included, so they aren't the material's own. Those points omit Γ, so they can overstate even the slab's gap, and serve only to compare states. Where a molecule has no bound empty level, its LUMO is a state of its box. The dipole is the whole cell's, and is positive where its positive end is on top.", "in_order": [{"state": "the surface before the step", "is": "a minimum", "energy_eV": 0.0, "lengths_Å": {"C98–H97": 3.33, "Ga10–C98": 1.97, "N7–H97": 1.02}, "bonded_neighbours_Å": {"N7": "H97 1.02, Ga5 1.89, Ga25 1.96, Ga10 2.07", "Ga10": "N12 1.89, N24 2.01, N7 2.07, C98 1.97", "H97": "N7 1.02", "C98": "H104 1.09, H103 1.10, C99 1.53, Ga10 1.97"}, "bader_charges_e": {"N7": -1.47, "Ga10": 1.54, "H97": 0.36, "C98": -0.33}, "gap_eV": {"r²SCAN+rVV10": 2.63, "HSE06-D3(BJ)": 3.48}, "band_edges_from_the_vacuum_eV": {"r²SCAN+rVV10": {"highest_filled": -5.61, "lowest_empty": -2.98}, "HSE06-D3(BJ)": {"highest_filled": -6.08, "lowest_empty": -2.6}}, "dipole_e_Å": 0.12}, {"state": "the path's start", "is": "a minimum", "energy_eV": 0.01, "lengths_Å": {"C98–H97": 3.3, "Ga10–C98": 1.97, "N7–H97": 1.02}}, {"state": "the saddle", "is": "a saddle", "energy_eV": 2.06, "lengths_Å": {"C98–H97": 1.45, "Ga10–C98": 2.16, "N7–H97": 1.36}, "angles_deg": {"Ga10–C98–H97": 54, "N7–H97–C98": 160}, "imaginary_wavenumber_per_cm": 1586, "bonded_neighbours_Å": {"N7": "Ga5 1.85, Ga25 1.91, Ga10 2.01", "Ga10": "H97 1.77, N12 1.85, N24 1.93, N7 2.01, C98 2.16", "H97": "Ga10 1.77", "C98": "H103 1.10, H104 1.10, C99 1.52, Ga10 2.16"}, "bader_charges_e": {"N7": -1.59, "Ga10": 1.62, "H97": 0.35, "C98": -0.41}, "gap_eV": {"r²SCAN+rVV10": 2.88, "HSE06-D3(BJ)": 3.73}, "dipole_e_Å": 0.18}, {"state": "the path's end", "is": "a minimum", "energy_eV": 0.56, "lengths_Å": {"C98–H97": 1.1, "Ga10–C98": 2.76, "N7–H97": 3.01}, "bonded_neighbours_Å": {"N7": "Ga5 1.83, Ga10 1.86, Ga25 1.91", "Ga10": "N12 1.84, N7 1.86, N24 1.93", "H97": "C98 1.10", "C98": "H103 1.09, H97 1.10, H104 1.10, C99 1.52"}, "bader_charges_e": {"N7": -1.59, "Ga10": 1.6, "H97": -0.01, "C98": 0.01}, "gap_eV": {"r²SCAN+rVV10": 3.14, "HSE06-D3(BJ)": 4.0}, "dipole_e_Å": 0.24}, {"state": "the surface after the step", "is": "a minimum", "bonded_neighbours_Å": {"N7": "Ga5 1.83, Ga10 1.85, Ga25 1.92", "Ga10": "N12 1.83, N7 1.85, N24 1.92"}, "bader_charges_e": {"N7": -1.58, "Ga10": 1.56}, "gap_eV": {"r²SCAN+rVV10": 3.13, "HSE06-D3(BJ)": 3.98}, "band_edges_from_the_vacuum_eV": {"r²SCAN+rVV10": {"highest_filled": -6.19, "lowest_empty": -3.05}, "HSE06-D3(BJ)": {"highest_filled": -6.61, "lowest_empty": -2.63}}, "dipole_e_Å": 0.05}, {"state": "the leaving gas", "is": "a molecule of C₂H₆", "lengths_Å": {"C98–H97": 1.09}, "bonded_neighbours_Å": {"H97": "C98 1.09", "C98": "H104 1.09, H103 1.09, H97 1.09, C99 1.52"}, "bader_charges_e": {"H97": -0.02, "C98": 0.06}, "homo_lumo_gap_eV": {"r²SCAN+rVV10": 8.37, "HSE06-D3(BJ)": 8.78}}]}, "structures": {"about": "Positions in Å of the reacting groups and the atoms that hold them, with the vacuum along +z. The slab is periodic in its plane, so two bonded atoms may be printed a cell apart. The minima and saddles are r²SCAN+rVV10's.", "the path's start": "Ga5 4.78 2.67 13.43; N7 4.60 4.54 13.62; Ga10 6.54 5.24 13.83; N12 6.42 7.12 13.64; N24 7.31 4.56 12.11; Ga25 3.66 5.22 12.05; H97 4.11 4.79 14.48; C98 7.22 4.55 15.54; C99 6.11 4.27 16.55; H100 6.51 3.96 17.53; H101 5.48 5.14 16.73; H102 5.46 3.45 16.22; H103 7.81 3.65 15.36; H104 7.91 5.31 15.93", "the saddle": "Ga5 4.76 2.70 13.41; N7 4.57 4.52 13.66; Ga10 6.42 5.30 13.61; N12 6.44 7.15 13.62; N24 7.34 4.55 12.09; Ga25 3.65 5.21 12.12; H97 5.29 4.64 14.80; C98 6.43 4.70 15.69; C99 6.14 5.82 16.69; H100 6.60 5.62 17.66; H101 6.53 6.77 16.32; H102 5.07 5.94 16.84; H103 6.14 3.71 16.05; H104 7.52 4.58 15.54", "the path's end": "Ga5 4.77 2.74 13.45; N7 4.57 4.55 13.65; Ga10 6.26 5.31 13.49; N12 6.43 7.14 13.65; N24 7.33 4.56 12.08; Ga25 3.66 5.19 12.10; H97 6.40 5.03 15.98; C98 7.48 4.81 15.93; C99 8.32 6.00 16.35; H100 9.38 5.78 16.24; H101 8.08 6.87 15.73; H102 8.13 6.27 17.38; H103 7.65 3.93 16.54; H104 7.77 4.48 14.91"}, "run_times": ["relaxations with the learned potential PET-MAD and D3(BJ) (104 atoms): 71 s on 8 vCPUs (AMD EPYC).", "search for the step's paths with the learned potential PET-MAD and D3(BJ) (104 atoms): 1,078 s on 16 vCPUs (Intel Xeon).", "r²SCAN+rVV10 relaxation in our DFT code, with the learned potential PET-MAD choosing the steps, 3 runs (96 to 104 atoms): 47 to 150 s each on 16 vCPUs (AMD EPYC, Intel Xeon).", "r²SCAN+rVV10 single point in our DFT code, with a search for lower electronic states, 7 runs (96 to 104 atoms): 72 to 211 s each on 16 vCPUs (AMD EPYC, Intel Xeon).", "r²SCAN+rVV10 search for saddles and their ends in our DFT code, with the learned potential PET-MAD choosing the steps (104 atoms): 2,122 s on 16 vCPUs (Intel Xeon).", "r²SCAN+rVV10 relaxation of a molecule in our DFT code, with the learned potential PET-MAD choosing the steps (8 atoms): 63 s on 8 vCPUs (Intel Xeon).", "r²SCAN+rVV10 single point of a molecule in our DFT code, with a search for lower electronic states (8 atoms): 59 s on 8 vCPUs (Intel Xeon).", "rev-vdW-DF2 single point of a molecule in our DFT code, with a search for lower electronic states (8 atoms): 43 s on 8 vCPUs (Intel Xeon).", "RPBE single point of a molecule in our DFT code, with a search for lower electronic states (8 atoms): 23 s on 8 vCPUs (Intel Xeon).", "HSE06-D3(BJ) single point of a molecule in our DFT code, with a search for lower electronic states (8 atoms): 49 s on 8 vCPUs (Intel Xeon).", "ωB97M-V single point of a molecule in our DFT code, with a search for lower electronic states (8 atoms): 133 s on 8 vCPUs (Intel Xeon).", "rev-vdW-DF2 single point in our DFT code, with a search for lower electronic states (104 atoms): 56 s on 16 vCPUs (AMD EPYC).", "RPBE single point in our DFT code, with a search for lower electronic states (104 atoms): 51 s on 16 vCPUs (AMD EPYC).", "HSE06-D3(BJ) single point in our DFT code, with a search for lower electronic states (104 atoms): 27 s on one H200.", "ωB97M-V single point in our DFT code, with a search for lower electronic states (104 atoms): 49 s on one H200.", "rev-vdW-DF2 single points on 3 structures in our DFT code, with a search for lower electronic states (104 atoms): 436 s on 16 vCPUs (Intel Xeon 6975P-C).", "RPBE single points on 3 structures in our DFT code, with a search for lower electronic states (104 atoms): 527 s on 16 vCPUs (Intel Xeon).", "HSE06-D3(BJ) single points on 3 structures in our DFT code, with a search for lower electronic states (104 atoms): 59 s on one H100.", "ωB97M-V single points on 3 structures in our DFT code, with a search for lower electronic states (104 atoms): 144 s on one H100.", "r²SCAN+rVV10 force constants by finite differences in our DFT code, 4 runs (96 to 104 atoms): 384 to 1,717 s each on 16 vCPUs (AMD EPYC, Intel Xeon).", "r²SCAN+rVV10 force constants by finite differences in our DFT code (8 atoms): 355 s on 8 vCPUs (Intel Xeon)."]}